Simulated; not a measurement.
{"formula": "P2O5", "space_group": "Fdd2", "property": "surface energy and band edges", "of": {"face": "(1 0 1)", "terminations": ["O, with PO (out of PO2) at 1.44 Å and O at 1.97 Å beneath it as cut", "O (out of PO2), with O at 1.16 Å and P at 1.44 Å beneath it as cut"]}, "method": {"name": "r²SCAN on a slab", "program": "dft"}, "notes": ["The cut isn't flat, but goes round some atoms.", "The cut breaks 2.5 P–O (1.59 Å) bonds per nm², for the two new faces together.", "The slab's two sides differ, so its energy and stress are their means, and any pair of numbers is in the order of the terminations.", "The slab is bare and stoichiometric. A learned potential (PET-OMat) chose its cut.", "The remaining notes are on the crystal's structure and ground state.", "A real form can lie above another if it is made at high pressure or temperature. DFT can also misrank two forms, as r²SCAN puts rutile above anatase, and hcp Co above bcc.", "The gap in r²SCAN is typically 20 to 30% too narrow, by our tests."], "caution": "Some of these results are doubtful; see the notes after them.", "values": {"mean_surface_energy_J_per_m2": null, "ionisation_energy_eV": null, "electron_affinity_eV": null}, "structure": {"cell": {"a": 8.137, "b": 16.367, "c": 5.32}, "sites": [["P", "16b", 0.0802, 0.0753, 0], ["O", "8a", 0, 0, 0.1431], ["O", "16b", 0.0709, 0.3637, 0.4746], ["O", "16b", 0.0842, 0.3062, 0.0188]], "relaxed_in": "r²SCAN", "starting_structure": "a measured one from the Crystallography Open Database", "slab": {"atoms": 112, "thickness_A": 17.8, "surface_cell": {"a": 4.86, "b": 16.37, "gamma": 90.0}}}, "ground_state": {"method": "r²SCAN", "program": "dft", "energy_above_hull_meV_per_atom": 7, "magnetic_order": "none"}, "notes_on_the_results": {"notes": ["As cut, the slab has an electric field inside, from a polar cut or from charge that passes between its sides, and it wasn't relaxed. Another termination of this face needn't have one. Such a field tilts a slab's levels, and makes its energy depend on its thickness. So its figures are unreliable, and none is given as a value.", "The remaining notes are on the crystal's structure and ground state.", "The crystal lies 7 meV per atom above another structure of this formula, a measured one (COD 2003536) in space group Pnma, whose strongest bonds, judged by their lengths, form layers."], "on_the_method": {"known_error": "None applies, since it gives no value."}}, "run_times": {"this_property": ["The learned potential PET-OMat, first guess at the structure, which DFT may not use (14 atoms): 12 s on 4 vCPUs (AMD EPYC).", "The learned potential PET-OMat, screening and relaxations of candidate slabs, 5 runs (at most 128 atoms): from 1.8 min (1 face) to 14 min (14 faces) on 16 vCPUs, summing to 24 min.", "r²SCAN single point, 18 runs: from 14 s (56 atoms, 6 k-points, cell with vacuum) to 7.3 min (112 atoms, 42 k-points, cell with vacuum) on 16 vCPUs, summing to 26 min.", "r²SCAN single point, 9 runs: from 10 s (14 atoms, 75 k-points) to 33 s (42 atoms, 6 k-points, cell with vacuum) on 4 vCPUs (AMD EPYC), summing to 3.1 min.", "r²SCAN relaxation in a fixed cell, 8 runs (cell with vacuum): from 25 s (28 atoms, 16 k-points, 10 steps) to 72 s (112 atoms, 4 k-points, 9 steps) on 16 vCPUs, summing to 6.7 min.", "r²SCAN single point with band energies, 4 runs (cell with vacuum): from 56 s (70 atoms, 12 k-points, bands at 18 k-points) to 2.2 min (112 atoms, 6 k-points, bands at 17 k-points) on 16 vCPUs (AMD EPYC), summing to 5.5 min.", "r²SCAN single point with band energies, 2 runs (14 atoms, bands at 1 k-point): 9 s (32 k-points) and 10 s (63 k-points) on 4 vCPUs (AMD EPYC).", "HSE06 single point with band energies (14 atoms, 32 k-points, bands at 1 k-point): 17 s on 16 vCPUs (AMD EPYC).", "HSE06 single point, 4 runs (cell with vacuum): from 93 s (28 atoms, 9 k-points) to 22 min (70 atoms, 4 k-points) on 16 vCPUs (AMD EPYC), summing to 41 min.", "Together these used 28 vCPU-hours.", "These runs were for 6 cuts of its faces together."]}}